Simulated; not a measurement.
{"series": "Permittivity and gap: anatase TiO₂ with n times 1 Sb for Ti and 1 N for O, in the lowest arrangement found, stress-free", "what_changes": "the share", "about": "These values are gathered from the members' own records, and the series may have further members that aren't given here. A pair of members is compared in the methods that have both. The methods disagree on it if two put it in opposite orders, each by more than any stated margin, and it's otherwise too close to tell if one is within that margin. Signs are counted likewise. A percentage is null where the mean size is within the margin. Agreement between methods doesn't show that they're right.", "quantities": [{"quantity": "1000 over the mean static permittivity", "methods_and_checks": [{"for": ["n = 0"], "about": "DFT in VASP at 0 K, in small ordered cells, from structures that the learned potential PET-MAD proposed. Each functional has its own relaxations. A ferroelectric cell's permittivity is that of one frozen domain. So a dopant or strain that makes it more polar can lower it here, and yet raise it at room temperature, by bringing the Curie point nearer. No such permittivity has a check against measurements. Of the checks against measurements that bear on such cells, r²SCAN+rVV10 passed 1 and missed 2, as the members' records say."}, {"for": ["n = 1 in 16 formula units, Ti₁₅SbO₃₁N", "n = 1 in 8 formula units, Ti₇SbO₁₅N", "n = 2 in 8 formula units, Ti₆Sb₂O₁₄N₂"], "about": "DFT in VASP at 0 K, in small ordered cells, from structures that the learned potential PET-MAD proposed. Each functional has its own relaxations. A ferroelectric cell's permittivity is that of one frozen domain. So a dopant or strain that makes it more polar can lower it here, and yet raise it at room temperature, by bringing the Curie point nearer. No such permittivity has a check against measurements. Of the checks against measurements that bear on such cells, r²SCAN+rVV10 passed 1 and missed 3, as the members' records say. It missed the check of changes with doping and alloying. A doped cell is one arrangement in one shape of cell, either of which can decide the sign of a change."}], "members": [{"member": "n = 0", "r²SCAN+rVV10": 21.0, "PBEsol": 19.3, "LDA": 22.4}, {"member": "n = 1 in 16 formula units, Ti₁₅SbO₃₁N", "note": "By formal charges, its ions' shifts give a polarisation in µC/cm² of 1.4 in r²SCAN+rVV10, 1.5 in PBEsol and 1.4 in the LDA.", "r²SCAN+rVV10": 22.9, "PBEsol": 21.2, "LDA": 24.7}, {"member": "n = 1 in 8 formula units, Ti₇SbO₁₅N", "note": "By formal charges, its ions' shifts give a polarisation in µC/cm² of 3 in r²SCAN+rVV10, 3 in PBEsol and 2.7 in the LDA.", "r²SCAN+rVV10": 24.3, "PBEsol": 22.4, "LDA": 26.6}, {"member": "n = 2 in 8 formula units, Ti₆Sb₂O₁₄N₂", "note": "As the cell repeats, its added Sb atoms form endless sheets of sites under 4 Å apart. By formal charges, its ions' shifts give a polarisation in µC/cm² of 8.1 in r²SCAN+rVV10, 8.3 in PBEsol and 7.9 in the LDA. Its own record lists a doubt.", "r²SCAN+rVV10": 13.6, "PBEsol": 5.6, "LDA": 22.8}], "agreement": {"margin": 0.4, "all methods": {"on_each_member's_sign": {"agree": 4, "disagree": 0}, "on_each_pair's_order": {"agree": 5, "disagree": 0, "too_close_to_tell": 1}}, "PBEsol against r²SCAN+rVV10": {"on_each_member's_sign": {"agree": 4, "disagree": 0}, "on_each_pair's_order": {"agree": 6, "disagree": 0}, "mean_difference": -3.33, "mean_absolute_difference_as_percent_of_the_mean_size": 16.3, "mean_absolute_difference_in_changes_between_members_as_percent_of_their_mean_size": 56.2}, "LDA against r²SCAN+rVV10": {"on_each_member's_sign": {"agree": 4, "disagree": 0}, "on_each_pair's_order": {"agree": 5, "disagree": 0, "too_close_to_tell": 1}, "mean_difference": 3.68, "mean_absolute_difference_as_percent_of_the_mean_size": 18.0, "mean_absolute_difference_in_changes_between_members_as_percent_of_their_mean_size": 70.3}}}, {"quantity": "the permittivity between fields of ±1 MV/cm along the most polarisable axis", "methods_and_checks": [{"for": ["n = 0"], "about": "DFT in VASP at 0 K, in small ordered cells, from structures that the learned potential PET-MAD proposed. Each functional has its own relaxations. Of the checks against measurements that bear on such cells, r²SCAN+rVV10 passed none and missed 1, as the members' records say."}, {"for": ["n = 1 in 16 formula units, Ti₁₅SbO₃₁N", "n = 1 in 8 formula units, Ti₇SbO₁₅N", "n = 2 in 8 formula units, Ti₆Sb₂O₁₄N₂"], "about": "DFT in VASP at 0 K, in small ordered cells, from structures that the learned potential PET-MAD proposed. Each functional has its own relaxations. Of the checks against measurements that bear on such cells, r²SCAN+rVV10 passed none and missed 1, as the members' records say. A doped cell is one arrangement in one shape of cell, either of which can decide the sign of a change."}], "members": [{"member": "n = 0", "r²SCAN+rVV10": 57.3, "PBEsol": 62.6, "LDA": 53.1}, {"member": "n = 1 in 16 formula units, Ti₁₅SbO₃₁N", "r²SCAN+rVV10": 53.0, "PBEsol": 57.0, "LDA": 48.4}, {"member": "n = 1 in 8 formula units, Ti₇SbO₁₅N", "r²SCAN+rVV10": 48.0, "PBEsol": 53.4, "LDA": 43.5}, {"member": "n = 2 in 8 formula units, Ti₆Sb₂O₁₄N₂", "note": "As the cell repeats, its added Sb atoms form endless sheets of sites under 4 Å apart. Its own record lists a doubt.", "r²SCAN+rVV10": 72.7, "PBEsol": 81.9, "LDA": 60.0}], "agreement": {"margin": 1.8, "all methods": {"on_each_member's_sign": {"agree": 4, "disagree": 0}, "on_each_pair's_order": {"agree": 6, "disagree": 0}}, "PBEsol against r²SCAN+rVV10": {"on_each_member's_sign": {"agree": 4, "disagree": 0}, "on_each_pair's_order": {"agree": 6, "disagree": 0}, "mean_difference": 5.98, "mean_absolute_difference_as_percent_of_the_mean_size": 10.3, "mean_absolute_difference_in_changes_between_members_as_percent_of_their_mean_size": 20.0}, "LDA against r²SCAN+rVV10": {"on_each_member's_sign": {"agree": 4, "disagree": 0}, "on_each_pair's_order": {"agree": 6, "disagree": 0}, "mean_difference": -6.5, "mean_absolute_difference_as_percent_of_the_mean_size": 11.3, "mean_absolute_difference_in_changes_between_members_as_percent_of_their_mean_size": 32.7}}}, {"quantity": "the gap, in eV", "methods_and_checks": [{"for": ["n = 0"], "about": "DFT in VASP at 0 K, in small ordered cells, from structures that the learned potential PET-MAD proposed. Each functional has its own relaxations, but for the hybrids and any G₀W₀, which are on the r²SCAN+rVV10 structures. Of the checks against measurements that bear on such cells, HSE06 passed 1 and missed none, as the members' records say."}, {"for": ["n = 1 in 16 formula units, Ti₁₅SbO₃₁N", "n = 1 in 8 formula units, Ti₇SbO₁₅N", "n = 2 in 8 formula units, Ti₆Sb₂O₁₄N₂"], "about": "DFT in VASP at 0 K, in small ordered cells, from structures that the learned potential PET-MAD proposed. Each functional has its own relaxations, but for the hybrids and any G₀W₀, which are on the r²SCAN+rVV10 structures. Of the checks against measurements that bear on such cells, HSE06 passed 1 and missed none, as the members' records say. A doped cell is one arrangement in one shape of cell, either of which can decide the sign of a change."}], "members": [{"member": "n = 0", "r²SCAN+rVV10": 2.55, "PBEsol": 2.14, "LDA": 2.11, "HSE06": 3.69, "dielectric-dependent hybrid": 3.5, "G₀W₀": 3.91}, {"member": "n = 1 in 16 formula units, Ti₁₅SbO₃₁N", "r²SCAN+rVV10": 2.07, "PBEsol": 1.74, "LDA": 1.7, "HSE06": 3.08, "dielectric-dependent hybrid": 2.99}, {"member": "n = 1 in 8 formula units, Ti₇SbO₁₅N", "r²SCAN+rVV10": 1.84, "PBEsol": 1.53, "LDA": 1.47, "HSE06": 2.84, "dielectric-dependent hybrid": 2.77}, {"member": "n = 2 in 8 formula units, Ti₆Sb₂O₁₄N₂", "note": "As the cell repeats, its added Sb atoms form endless sheets of sites under 4 Å apart. Its own record lists a doubt.", "r²SCAN+rVV10": 1.79, "PBEsol": 1.47, "LDA": 1.44, "HSE06": 2.82, "dielectric-dependent hybrid": 2.75}], "agreement": {"margin": 0.02, "all methods": {"on_each_member's_sign": {"agree": 4, "disagree": 0}, "on_each_pair's_order": {"agree": 5, "disagree": 0, "too_close_to_tell": 1}}, "PBEsol against r²SCAN+rVV10": {"on_each_member's_sign": {"agree": 4, "disagree": 0}, "on_each_pair's_order": {"agree": 6, "disagree": 0}, "mean_difference": -0.342, "mean_absolute_difference_as_percent_of_the_mean_size": 16.6, "mean_absolute_difference_in_changes_between_members_as_percent_of_their_mean_size": 12.4}, "LDA against r²SCAN+rVV10": {"on_each_member's_sign": {"agree": 4, "disagree": 0}, "on_each_pair's_order": {"agree": 6, "disagree": 0}, "mean_difference": -0.383, "mean_absolute_difference_as_percent_of_the_mean_size": 18.5, "mean_absolute_difference_in_changes_between_members_as_percent_of_their_mean_size": 10.8}, "HSE06 against r²SCAN+rVV10": {"on_each_member's_sign": {"agree": 4, "disagree": 0}, "on_each_pair's_order": {"agree": 5, "disagree": 0, "too_close_to_tell": 1}, "mean_difference": 1.04, "mean_absolute_difference_as_percent_of_the_mean_size": 50.7, "mean_absolute_difference_in_changes_between_members_as_percent_of_their_mean_size": 17.5}, "dielectric-dependent hybrid against r²SCAN+rVV10": {"on_each_member's_sign": {"agree": 4, "disagree": 0}, "on_each_pair's_order": {"agree": 5, "disagree": 0, "too_close_to_tell": 1}, "mean_difference": 0.94, "mean_absolute_difference_as_percent_of_the_mean_size": 45.6, "mean_absolute_difference_in_changes_between_members_as_percent_of_their_mean_size": 5.6}}}]}